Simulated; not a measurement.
{"material": "amorphous Ge₈S₆₅Te₂₇", "nominal_atomic_percent": {"Ge": 8.0, "S": 65.0, "Te": 27.0}, "how_its_cells_were_made": "A learned potential (a NEP) cooled 6 melts of about 100 atoms (starting temperature 1200 K) at 0.7 K/ps, under 0.3 GPa, and another, PET-MAD, annealed them. VASP, in r²SCAN+rVV10 without spin, then relaxed each glass's atoms and volume at 0 K. The melts were cooled under a load, which was chosen to bring six trial glasses near their measured densities. So fast a quench leaves more disorder than a real glass has, and the composition may really crystallise or unmix.", "cell": "Number 1 of 6. One cell's values scatter about the glass's.", "atoms_in_the_cell": {"Ge": 8, "S": 65, "Te": 27}, "structure": {"method": "A learned potential's quench, last relaxed in r²SCAN+rVV10 by our DFT code.", "cubic_cell_side_angstrom": 14.524, "positions_angstrom": {"Ge": [[9.91, 8.94, 10.76], [12.87, 8.73, 8.98], [10.74, 3.36, 4.84], [12.27, 14.29, 10.38], [9.78, 12.42, 12.0], [14.12, 2.08, 10.13], [10.2, 10.31, 0.05], [11.8, 11.94, 7.86]], "S": [[2.09, 5.88, 13.11], [5.82, 8.74, 4.65], [5.61, 6.39, 13.09], [5.09, 4.06, 2.29], [5.71, 6.73, 4.71], [0.47, 9.23, 9.19], [10.64, 4.69, 6.55], [12.95, 2.44, 2.66], [13.03, 6.51, 4.82], [8.04, 1.68, 3.6], [2.64, 9.04, 12.38], [5.17, 13.25, 11.08], [14.33, 9.99, 13.64], [11.62, 9.75, 7.43], [12.11, 8.89, 11.07], [5.95, 12.13, 1.81], [7.28, 7.27, 9.91], [2.96, 11.02, 12.04], [6.68, 14.42, 10.48], [6.02, 8.22, 13.87], [2.97, 11.61, 8.54], [11.19, 1.79, 14.07], [10.26, 4.18, 2.77], [13.83, 0.59, 11.76], [0.3, 9.13, 2.69], [0.14, 6.08, 3.73], [2.23, 4.73, 11.44], [6.96, 3.02, 7.07], [1.43, 7.72, 3.71], [5.06, 8.52, 1.15], [9.1, 7.79, 12.52], [7.05, 5.02, 13.73], [8.04, 10.81, 14.06], [8.15, 12.79, 13.53], [12.24, 4.29, 2.14], [13.05, 12.95, 6.3], [8.71, 12.26, 4.14], [9.0, 10.98, 10.5], [10.66, 12.14, 3.47], [12.69, 12.16, 9.91], [13.54, 4.19, 10.53], [9.76, 12.88, 7.62], [9.56, 1.43, 4.96], [1.64, 3.03, 5.57], [8.97, 7.99, 8.95], [12.19, 6.63, 8.57], [11.57, 3.98, 11.09], [1.17, 6.22, 7.27], [10.57, 8.18, 13.92], [2.61, 0.41, 13.16], [5.25, 8.95, 8.05], [4.94, 13.02, 3.37], [1.54, 9.0, 14.14], [3.34, 5.25, 2.06], [8.13, 6.99, 2.39], [12.6, 1.2, 8.69], [10.17, 14.45, 11.12], [7.05, 5.02, 7.4], [5.87, 8.74, 10.03], [14.32, 10.59, 4.04], [9.1, 1.82, 14.33], [12.89, 2.66, 4.72], [11.42, 11.74, 13.35], [1.63, 2.36, 9.28], [1.84, 11.77, 6.81]], "Te": [[5.72, 3.24, 0.16], [13.4, 5.3, 6.95], [1.27, 0.81, 4.63], [0.46, 13.72, 7.45], [10.94, 9.95, 2.51], [3.86, 2.97, 6.6], [8.67, 1.96, 8.49], [4.83, 0.86, 2.8], [0.55, 12.32, 13.6], [8.56, 0.36, 1.61], [2.94, 0.42, 10.05], [8.62, 11.21, 6.32], [7.14, 9.0, 2.48], [11.72, 4.04, 13.54], [13.65, 13.28, 1.26], [7.99, 5.98, 5.35], [4.43, 4.66, 10.41], [1.84, 4.33, 0.48], [5.49, 2.18, 11.17], [5.24, 11.32, 7.71], [4.7, 14.0, 13.56], [1.04, 8.59, 6.91], [4.35, 11.4, 14.48], [8.03, 3.37, 10.69], [4.04, 0.4, 7.37], [2.18, 1.0, 2.01], [1.04, 12.5, 3.08]]}}, "density": {"method": "The volume that VASP's r²SCAN+rVV10 gave after the learned potential's quench.", "known_error": "It was about 4% under the measured density in 32 chalcogenide glasses and films.", "g_per_cm3": 3.31}, "thermal_conductivity": {"method": "Calculated by the harmonic theory of Allen and Feldman, in r²SCAN+rVV10 without spin, by our plane-wave PAW DFT code. That relaxed the cell's atoms again at its volume, to 0.003 eV/Å, and found its force constants by perturbation theory, at 300 eV and Γ. They were interpolated to 4×4×4 wavevectors. The long-ranged forces of the Born charges are left out in this cell, where the filled and empty levels at that k-point, which may be a defect's, lie within 0.5 eV, and the levels there are smeared by 0.05 eV. A mode's diffusivity sums its couplings to the others by the heat flux, and we gave that sum's delta function a Gaussian's standard deviation of 0.48 meV, which is four spacings of the lower half of the modes. The modes have Bose–Einstein statistics, and the structure is frozen at every temperature. Anharmonicity, the long free paths of sound waves, any electrons' heat and a film's interfaces are left out.", "known_error": "It usually reads low, and it failed its check on changes. For about 35 chalcogenide glasses and films at room temperature, it gave a median of about 0.75 of the measured value, and 0.6 to 1.15 for eight in ten. Most bulk selenides read about 0.7, as did Ge₂Sb₂Te₅, the best-measured film, while one laboratory's films and two Te-rich glasses mostly read high. It followed the changes among bulk Ge–Ga–Se glasses, but among like tellurides it did worse than assuming none. Other temperatures are unchecked, and many such glasses soften or crystallise below 600 K.", "cautions": ["Some of these results are doubtful; see the notes after them."], "at_300_k_w_per_m_k": 0.123, "along_x_y_and_z_at_300_k_w_per_m_k": [0.111, 0.126, 0.132], "by_temperature_w_per_m_k": {"100 K": 0.112, "150 K": 0.118, "200 K": 0.121, "250 K": 0.122, "300 K": 0.123, "400 K": 0.124, "500 K": 0.124, "600 K": 0.125}, "notes_on_the_results": {"cautions": ["In this cell, some interpolated modes away from Γ are imaginary, and are left out."]}}, "run_times": ["r²SCAN+rVV10 relaxation, perturbation theory and Allen–Feldman sums in our DFT code (100 atoms): 851 s on 16 vCPUs (AMD EPYC)."]}